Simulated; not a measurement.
{"formula": "MoRu3", "space_group": "Pmmn", "property": "plasma frequency and Fermi velocity", "method": {"name": "r²SCAN", "program": "The DFT code and BoltzTraP2 26.3.1", "known_error": "In our tests on 28 metals, its plasma frequencies missed the measured ones by 13% in the median and were mostly too high, most of all in the magnets Fe and FeSn, at 1.7 and 2.6 times the measured."}, "notes": ["BoltzTraP2 interpolated the bands from 5432 irreducible k-points. The sums over the Fermi surface are at 300 K, without spin–orbit coupling. The plasma frequency is Drude's, unscreened. All electrons are taken to have one mean free path λ, which isn't calculated. Correlations that make electrons heavier are left out."], "caution": "The crystal's structure or ground state is in some doubt; see the notes after the results.", "structure": {"origin_choice": 2, "cell": {"a": 4.322, "b": 5.464, "c": 4.737}, "sites": [["Mo", "2a", 0.25, 0.25, 0.1625], ["Ru", "2b", 0.25, 0.75, 0.1688], ["Ru", "4e", 0.25, 0.5008, 0.666]], "relaxed_in": "r²SCAN", "starting_structure": "a calculated one from the Alexandria database"}, "values": {"plasma_frequency_eV": 5.8, "rms_fermi_velocity_1e5_m_per_s": 4.26, "resistivity_times_mean_free_path_1e-16_ohm_m2": 6.8, "lowest_plasma_frequency_eV": 4.9, "highest_plasma_frequency_eV": 6.98, "resistivity_times_mean_free_path_along_best_axis_1e-16_ohm_m2": 4.62, "resistivity_times_mean_free_path_along_worst_axis_1e-16_ohm_m2": 9.47}, "ground_state": {"method": "r²SCAN", "program": "dft", "energy_above_hull_meV_per_atom": 15, "magnetic_order": "none"}, "notes_on_the_results": {"notes": ["The plasma frequency is 6.98 eV along a, 5.31 along b and 4.90 along c, with a root mean square of 5.80.", "The resistivity times λ is 4.62 × 10⁻¹⁶ Ω m² along a, 8.38 along b and 9.47 along c, with a harmonic mean of 6.80.", "The remaining notes are on the crystal's structure and ground state.", "The crystal lies 15 meV per atom above another structure of this formula, one from the Materials Project in space group P6_3/mmc."]}, "run_times": {"this_property": ["r²SCAN single point with band energies (8 atoms, 420 k-points, bands at 128 k-points): 17 s on 4 vCPUs (AMD EPYC).", "r²SCAN single point with band energies, 13 runs (8 atoms, 420 k-points): from 8 s (bands at 300 k-points) to 42 s (bands at 1,087 k-points) on 16 vCPUs, summing to 3.0 min.", "BoltzTraP2, band interpolation and Boltzmann transport, 4 runs (8 atoms): from 7 s (9 bands, 128 irreducible k-points) to 28 s (10 bands, 2,068 irreducible k-points) on 4 vCPUs (Intel Xeon), summing to 55 s.", "BoltzTraP2, band interpolation and Boltzmann transport (8 atoms, 10 bands, 5,432 irreducible k-points): 1.8 min on 32 vCPUs (AMD EPYC).", "Together these used 1.8 vCPU-hours."]}}